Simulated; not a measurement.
{"material": "amorphous SiO₂/largely crystalline HfO₂ with an oxide layer of 75% U and 25% Be", "family": "dipole layers between amorphous silica and largely crystalline hafnia", "design": {"dopant": "Be", "codopant": "U", "share": 75}, "added_cations_1e14_per_cm2": {"Be": 1.81, "U": 5.44}, "method": "Learned potentials made this structure. NEP89 quenched the two films, and PET-MAD relaxed them, and then, with every mass set to 25 u, melted the middle of the stack at 5000 K, held it at 3200 K for 4.5 ps, cooled it to 1400 K in 9 ps and then to 100 K, and relaxed it. r²SCAN at 500 eV (PAW, Γ point, dipole correction) then relaxed it for up to 12 steps, towards 0.12 eV/Å. Atoms tagged 0 stayed where the potentials put them, and those tagged 2 moved as one body. The undoped stacks' and crystalline oxides' values were calculated beforehand in the DFT code, with the same PAW files. A threshold shift is the vacuum step of a blank, which is the same stack with a layer of HfO₂, less this stack's.", "check_against_measurements": "This method missed its check: for six elements, differences between mean shifts were 0.32 V off, where 0.25 was allowed and predicting no change gives 0.44. That supports a large change's direction, and not its size. The other quantities are unchecked. No measured shift was compared for Be. No measured shift was compared for U.", "limits": "There is no silicon channel, gate metal or fixed charge, and the layer was put at the interface by hand. The potentials have no explicit long-range electrostatics. PET-MAD's energies favour large dipoles more than r²SCAN's do, so it probably exaggerates differences between layers. The slab's free faces can set its gap. The melt's height is fixed by an assumed volume for each oxide, which the added thickness mostly repeats.", "note": "This is one small glass. Its step scatters from glass to glass by 0.6 to 1.2 V, depending on the layer, so only the mean of many is a prediction. A state's shares are as the DFT code divides it among the atoms, and another division would give other shares.", "zero_of_the_shifts": "The blank only adds HfO₂ to HfO₂, which should shift nothing, yet its vacuum step lies 0.26 ± 0.05 V from that of the stack with no layer, for an unknown cause. So the zero of these shifts is unsure by about that much, and those from the blank were mostly more negative than the measured ones. This layer's mean shift is negative from the blank and positive from the stack with no layer, so the calculation doesn't show which way it moves a threshold.", "threshold_shift_of_all_cells_V": {"mean": -0.044, "standard_error": 0.062, "cells": 123, "mean_from_the_stack_with_no_layer": 0.228}, "r2SCAN": {"vacuum_step_hafnia_less_silica_eV": -1.68, "slab_gap_eV": 0.907, "highest_filled_state_shares": {"Si": 0.03, "O": 0.94, "Hf": 0.01, "Be": 0.02, "U": 0.0}, "lowest_empty_state_shares": {"Si": 0.0, "O": 0.08, "Hf": 0.0, "Be": 0.0, "U": 0.91}, "threshold_shift_V": 0.152, "largest_force_left_eV_per_angstrom": 0.094, "dopants": {"Be": {"effective_coordination_number": 2.96, "oxygen_bond_angstrom": 1.558, "share_of_its_oxygens_on_Si": 0.67, "share_of_its_oxygens_on_Hf": 0.17}, "U": {"effective_coordination_number": 4.04, "oxygen_bond_angstrom": 1.979, "share_of_its_oxygens_on_Si": 0.24, "share_of_its_oxygens_on_Hf": 0.52}}, "Si_O_Si_bridges": 41, "oxygens_on_one_Si": 14, "O_O_bonds": 0}, "structure_from_the_learned_potentials": {"cell_angstrom": [10.5, 10.5, 30.0], "elements": "Si O O O O O O O O O Si O Si O O Si Si Si O O O O Si O O O O O Si O O Si O O O Si Si O O O O O O O O Si O Si O O Si Si Si O Si Si Si Si O O Si O O Si O O O Si O O Si O O O Hf Hf Hf O O Hf Hf O O O O Hf O O O Hf O O Hf O O O Hf O O Hf Hf Hf O Hf O O O O Hf O Hf O O O Hf Hf O O O O Hf O Hf O Hf O O O O Hf O O O O O O O Hf O O O O Hf Hf O O O O O O O O Be O O U O O U U O O O O O U U U Be O O O", "tags": "1011111110001011000010010010010011111100010010001011111110001100110001112112111111112222111212121212212112212222211121222121221212221121112112221111111111111111111111111111", "positions_angstrom": [[6.283, 0.014, 14.445], [1.604, 3.578, 8.691], [8.856, 1.715, 9.625], [10.234, 3.705, 10.456], [4.566, 7.815, 11.947], [8.455, 9.622, 9.867], [7.178, 8.252, 11.69], [4.091, 5.744, 10.759], [5.423, 10.004, 10.867], [5.848, 6.997, 9.053], [1.526, 3.075, 7.157], [8.261, 9.441, 5.426], [9.655, 2.253, 10.912], [1.726, 1.472, 7.092], [9.685, 7.733, 11.705], [1.635, 7.912, 14.219], [8.939, 3.014, 6.072], [4.393, 4.19, 7.099], [9.164, 0.213, 7.549], [5.529, 4.785, 6.041], [4.03, 1.606, 10.198], [5.599, 0.946, 6.255], [9.341, 0.075, 5.932], [0.319, 1.236, 11.271], [7.541, 5.536, 7.611], [2.897, 3.779, 6.494], [1.236, 9.404, 14.548], [0.413, 10.182, 5.67], [8.28, 0.438, 8.87], [1.57, 7.486, 12.557], [4.138, 5.215, 8.332], [7.196, 8.347, 6.058], [2.421, 3.566, 11.085], [7.654, 0.492, 13.768], [2.88, 9.804, 10.17], [3.369, 2.322, 11.531], [2.158, 8.751, 9.196], [6.725, 3.219, 14.05], [1.435, 9.415, 7.91], [3.192, 10.084, 6.022], [8.231, 4.339, 5.369], [2.598, 1.368, 12.531], [5.116, 2.912, 7.795], [6.744, 0.899, 8.585], [8.399, 6.937, 9.765], [7.1, 5.345, 6.051], [7.702, 2.66, 7.096], [7.386, 6.855, 8.554], [3.236, 7.561, 8.909], [7.171, 6.848, 5.371], [1.232, 4.157, 10.18], [4.342, 6.446, 9.302], [3.224, 3.112, 16.02], [8.652, 3.572, 15.542], [4.277, 0.05, 9.842], [8.469, 8.248, 10.743], [5.762, 8.918, 12.023], [1.708, 10.411, 6.653], [7.702, 8.119, 7.588], [9.097, 1.572, 5.281], [0.641, 7.204, 11.224], [1.137, 5.753, 10.659], [4.488, 10.1, 8.251], [6.295, 1.896, 7.393], [0.903, 8.181, 9.991], [4.618, 3.058, 12.342], [5.653, 8.899, 6.076], [4.717, 10.113, 6.642], [10.487, 3.394, 6.583], [2.418, 5.045, 13.604], [5.222, 2.673, 13.791], [9.541, 1.184, 19.015], [4.711, 5.986, 24.719], [4.675, 0.596, 18.844], [9.506, 7.852, 20.794], [6.15, 9.489, 23.192], [0.858, 0.614, 15.658], [0.185, 1.536, 13.877], [7.183, 10.136, 18.821], [8.134, 0.91, 20.579], [4.327, 7.594, 20.885], [4.997, 4.578, 19.207], [2.29, 4.504, 16.133], [9.112, 8.858, 16.073], [2.269, 5.988, 24.668], [0.9, 2.488, 23.187], [9.962, 9.488, 24.719], [5.035, 0.739, 22.901], [6.446, 2.058, 20.651], [9.423, 4.397, 20.884], [10.1, 8.017, 18.878], [10.284, 7.738, 22.904], [3.795, 0.325, 20.608], [5.036, 7.737, 22.906], [9.876, 5.632, 17.28], [10.285, 4.239, 22.903], [1.34, 9.13, 19.033], [2.269, 2.488, 24.66], [4.463, 8.788, 16.883], [8.816, 4.236, 24.296], [6.153, 2.488, 23.197], [0.838, 2.209, 19.2], [9.962, 5.987, 24.719], [2.886, 4.093, 20.757], [5.87, 6.228, 21.125], [5.035, 4.236, 22.905], [2.311, 0.735, 22.705], [6.467, 10.273, 16.019], [0.901, 5.988, 23.193], [2.27, 9.491, 24.666], [3.563, 4.235, 24.293], [7.52, 2.49, 24.675], [7.563, 4.233, 22.712], [7.372, 7.458, 17.874], [6.599, 6.03, 19.142], [8.714, 2.107, 14.018], [7.563, 0.743, 22.712], [2.488, 1.767, 15.606], [7.562, 7.737, 22.711], [4.71, 9.487, 24.716], [3.563, 0.736, 24.291], [9.671, 3.737, 19.03], [6.15, 5.986, 23.195], [9.089, 2.469, 21.324], [3.564, 7.736, 24.294], [7.52, 9.491, 24.666], [5.627, 5.771, 13.886], [2.313, 4.239, 22.707], [8.691, 2.622, 12.144], [8.815, 7.737, 24.295], [9.964, 2.486, 24.716], [10.284, 0.737, 22.901], [8.46, 9.475, 20.972], [4.67, 5.889, 16.678], [4.711, 2.485, 24.719], [0.628, 9.103, 21.009], [7.016, 4.81, 17.352], [5.342, 2.535, 18.955], [7.52, 5.989, 24.668], [3.107, 6.048, 20.378], [5.752, 9.25, 13.59], [2.313, 7.737, 22.71], [0.9, 9.488, 23.191], [8.816, 0.737, 24.296], [3.213, 7.456, 14.347], [1.058, 10.042, 17.328], [7.053, 2.264, 17.881], [0.246, 5.945, 21.189], [4.416, 3.529, 14.949], [2.112, 7.18, 18.03], [4.021, 3.057, 17.423], [1.108, 3.013, 21.048], [1.07, 1.296, 12.58], [9.264, 1.084, 15.936], [0.855, 6.734, 15.08], [6.547, 5.079, 15.46], [3.134, 8.97, 19.962], [2.074, 4.063, 18.936], [5.877, 9.326, 17.819], [3.693, 6.213, 12.741], [1.922, 0.639, 19.672], [8.312, 5.994, 20.222], [3.901, 2.414, 20.589], [5.278, 9.472, 21.167], [7.981, 6.372, 15.244], [9.412, 7.266, 16.771], [8.967, 2.55, 17.323], [3.294, 5.667, 18.001], [1.718, 5.4, 15.001], [5.064, 7.37, 19.014], [5.125, 1.127, 14.17], [0.51, 2.403, 17.178]]}, "structure_after_r2SCAN": {"cell_angstrom": [10.5, 10.5, 30.0], "elements": "Si O O O O O O O O O Si O Si O O Si Si Si O O O O Si O O O O O Si O O Si O O O Si Si O O O O O O O O Si O Si O O Si Si Si O Si Si Si Si O O Si O O Si O O O Si O O Si O O O Hf Hf Hf O O Hf Hf O O O O Hf O O O Hf O O Hf O O O Hf O O Hf Hf Hf O Hf O O O O Hf O Hf O O O Hf Hf O O O O Hf O Hf O Hf O O O O Hf O O O O O O O Hf O O O O Hf Hf O O O O O O O O Be O O U O O U U O O O O O U U U Be O O O", "tags": "1011111110001011000010010010010011111100010010001011111110001100110001112112111111112222111212121212212112212222211121222121221212221121112112221111111111111111111111111111", "positions_angstrom": [[6.297, -0.034, 14.457], [1.604, 3.578, 8.691], [8.865, 1.713, 9.624], [10.262, 3.678, 10.501], [4.597, 7.833, 11.874], [8.466, 9.622, 9.867], [7.201, 8.259, 11.686], [4.09, 5.752, 10.758], [5.444, 10.042, 10.858], [5.848, 6.997, 9.053], [1.526, 3.075, 7.157], [8.261, 9.441, 5.426], [9.669, 2.222, 10.916], [1.726, 1.472, 7.092], [9.704, 7.724, 11.704], [1.69, 7.913, 14.2], [8.939, 3.014, 6.072], [4.393, 4.19, 7.099], [9.164, 0.213, 7.549], [5.529, 4.785, 6.041], [4.02, 1.613, 10.173], [5.599, 0.946, 6.255], [9.341, 0.075, 5.932], [0.315, 1.191, 11.292], [7.541, 5.536, 7.611], [2.897, 3.779, 6.494], [1.284, 9.395, 14.541], [0.413, 10.182, 5.67], [8.28, 0.438, 8.87], [1.596, 7.456, 12.559], [4.138, 5.215, 8.332], [7.196, 8.347, 6.058], [2.435, 3.566, 11.095], [7.676, 0.45, 13.801], [2.898, 9.794, 10.179], [3.375, 2.31, 11.519], [2.167, 8.757, 9.193], [6.737, 3.194, 14.042], [1.435, 9.415, 7.91], [3.192, 10.084, 6.022], [8.231, 4.339, 5.369], [2.613, 1.352, 12.521], [5.116, 2.912, 7.795], [6.744, 0.899, 8.585], [8.406, 6.934, 9.763], [7.1, 5.345, 6.051], [7.702, 2.66, 7.096], [7.386, 6.855, 8.554], [3.242, 7.565, 8.903], [7.171, 6.848, 5.371], [1.244, 4.145, 10.183], [4.346, 6.451, 9.285], [3.276, 3.05, 16.015], [8.692, 3.552, 15.506], [4.28, 0.057, 9.831], [8.491, 8.246, 10.736], [5.794, 8.946, 11.99], [1.708, 10.411, 6.653], [7.702, 8.119, 7.588], [9.097, 1.572, 5.281], [0.656, 7.19, 11.219], [1.136, 5.742, 10.65], [4.488, 10.1, 8.251], [6.295, 1.896, 7.393], [0.926, 8.175, 10.001], [4.645, 3.01, 12.329], [5.653, 8.899, 6.076], [4.717, 10.113, 6.642], [10.487, 3.394, 6.583], [2.531, 5.084, 13.62], [5.237, 2.634, 13.779], [9.589, 1.085, 18.957], [4.808, 5.831, 24.708], [4.724, 0.488, 18.848], [9.634, 7.699, 20.768], [6.246, 9.334, 23.181], [0.887, 0.579, 15.692], [0.213, 1.473, 13.9], [7.225, 10.056, 18.817], [8.179, 0.744, 20.529], [4.42, 7.455, 20.877], [5.076, 4.465, 19.181], [2.366, 4.461, 16.147], [9.209, 8.829, 16.096], [2.366, 5.833, 24.656], [0.996, 2.333, 23.176], [10.058, 9.333, 24.707], [5.132, 0.584, 22.89], [6.467, 1.88, 20.689], [9.52, 4.254, 20.896], [10.236, 7.882, 18.846], [10.381, 7.583, 22.893], [3.887, 0.208, 20.648], [5.133, 7.582, 22.894], [9.891, 5.544, 17.211], [10.382, 4.084, 22.892], [1.472, 9.008, 19.021], [2.366, 2.334, 24.649], [4.485, 8.696, 16.918], [8.912, 4.082, 24.285], [6.249, 2.333, 23.186], [0.883, 2.03, 19.216], [10.058, 5.833, 24.707], [2.945, 3.962, 20.759], [5.963, 6.087, 21.099], [5.132, 4.082, 22.893], [2.408, 0.581, 22.694], [6.467, 10.145, 16.016], [0.997, 5.834, 23.181], [2.366, 9.337, 24.654], [3.66, 4.081, 24.282], [7.617, 2.336, 24.663], [7.66, 4.079, 22.7], [7.462, 7.365, 17.894], [6.713, 5.912, 19.118], [8.75, 2.058, 14.011], [7.66, 0.588, 22.701], [2.529, 1.716, 15.591], [7.659, 7.583, 22.7], [4.807, 9.332, 24.705], [3.66, 0.581, 24.279], [9.792, 3.646, 19.018], [6.246, 5.832, 23.183], [9.156, 2.316, 21.238], [3.661, 7.581, 24.283], [7.617, 9.336, 24.654], [5.668, 5.769, 13.885], [2.41, 4.085, 22.695], [8.696, 2.578, 12.151], [8.911, 7.582, 24.284], [10.06, 2.332, 24.705], [10.381, 0.582, 22.889], [8.587, 9.326, 20.925], [4.808, 5.749, 16.656], [4.807, 2.33, 24.708], [0.758, 8.936, 20.991], [7.137, 4.684, 17.354], [5.418, 2.4, 18.956], [7.617, 5.834, 24.656], [3.188, 5.913, 20.364], [5.744, 9.244, 13.558], [2.409, 7.583, 22.699], [0.997, 9.333, 23.18], [8.912, 0.582, 24.284], [3.302, 7.521, 14.282], [1.15, 9.957, 17.333], [7.136, 2.157, 17.951], [0.364, 5.791, 21.175], [4.439, 3.496, 14.927], [2.287, 7.07, 18.001], [4.101, 2.966, 17.399], [1.169, 2.895, 21.028], [1.09, 1.248, 12.586], [9.263, 1.08, 15.994], [0.976, 6.723, 15.095], [6.6, 5.007, 15.448], [3.269, 8.855, 19.948], [2.187, 3.936, 18.911], [5.901, 9.225, 17.843], [3.786, 6.246, 12.732], [2.005, 0.497, 19.71], [8.422, 5.851, 20.21], [3.961, 2.297, 20.585], [5.386, 9.33, 21.149], [7.988, 6.331, 15.243], [9.496, 7.217, 16.756], [9.032, 2.58, 17.328], [3.412, 5.515, 18.029], [1.833, 5.394, 15.029], [5.128, 7.205, 18.983], [5.157, 1.103, 14.211], [0.591, 2.301, 17.193]]}, "run_times": ["melt and quench of 2 cells with the learned potential PET-MAD, 64 runs (172 atoms): 2,895 to 4,950 s each on 4 vCPUs (AMD EPYC, Intel Xeon).", "r²SCAN relaxation, 128 runs (172 atoms): 465 to 4,455 s each on 16 vCPUs (AMD EPYC, Intel Xeon).", "HSE06 single point, 4 runs (172 atoms): 569 to 924 s each on 16 vCPUs (AMD EPYC)."]}